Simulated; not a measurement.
{"series": "On HfF₄(-111), one Hf atom takes 2 of an anionic ligand in exchange for the surface's halide", "what_changes": "the ligand", "about": "These values are gathered from the members' own records, and the series may have further members that aren't given here. A pair of members is compared in the methods that have both. The methods disagree on it if two put it in opposite orders, each by more than any stated margin, and it's otherwise too close to tell if one is within that margin. Signs are counted likewise. A percentage is null where the mean size is within the margin. Agreement between methods doesn't show that they're right.", "quantities": [{"quantity": "the energy to take up the last ligand from its acid, in eV", "methods_and_checks": ["A model of a step in thermal atomic layer etching. Materials and reagents are varied systematically, so this pair needn't be a known or workable etch. Each value is the energy of its equation's right side less the left, so a large positive one is a very unfavourable step. What isn't in square brackets is a gas. Each gas is the one written molecule, though some would condense or form dimers, as those of Al and Ga do strongly. Plane-wave PAW DFT, with no zero-point terms. Learned potentials proposed the structures, r²SCAN+rVV10 converged them, and any other method is a single point on those. RPBE has no dispersion term, so can put a state that dispersion binds, as it does a large adsorbed molecule, far too high. This sort missed our check against the temperatures at which chlorosilanes and TiCl₄ begin to etch fluoride powders, which tests only an order. Over 17 cases, the energy of an atom's whole removal from one flat face in r²SCAN+rVV10 put 28 of 38 like pairs (74%) in the measured order, where the mark was 75% and chance gives 50%. Those cases rest on seven slabs, and no other ligand or sort of surface was tested. With two or more ligands on the atom, one search alone can miss a far lower form. "], "members": [{"member": "CH₃", "note": "[Hf with 1 CH₃] + CH₄ → [Hf with 2 CH₃] + HF. With 2 CH₃, a form with a ligand on a neighbouring atom may lie lower. This slab ends otherwise than ZrF₄'s of the same face, with two terminal F on the site for one, so their difference isn't the element's.", "r²SCAN+rVV10": 2.49, "HSE06-D3(BJ)": 2.33, "rev-vdW-DF2": 2.43, "RPBE": 2.48, "ωB97M-V": 2.39}, {"member": "Cl", "note": "[Hf with 1 Cl] + HCl → [Hf with 2 Cl] + HF. This slab ends otherwise than ZrF₄'s of the same face, with two terminal F on the site for one, so their difference isn't the element's.", "r²SCAN+rVV10": 0.22, "HSE06-D3(BJ)": 0.11, "rev-vdW-DF2": 0.23, "RPBE": 0.34, "ωB97M-V": 0.21}, {"member": "C₂H₅", "note": "[Hf with 1 C₂H₅] + C₂H₆ → [Hf with 2 C₂H₅] + HF. With 2 C₂H₅, a form with a ligand on a neighbouring atom may lie lower. This slab ends otherwise than ZrF₄'s of the same face, with two terminal F on the site for one, so their difference isn't the element's.", "r²SCAN+rVV10": 2.45, "HSE06-D3(BJ)": 2.32, "rev-vdW-DF2": 2.4, "RPBE": 2.63, "ωB97M-V": 2.39}, {"member": "H", "note": "[Hf with 1 H] + H₂ → [Hf with 2 H] + HF. With 1 H, 1 H lies under the surface, and no way there was calculated. So that state's energy isn't that of binding on top. With 2 H, a form with a ligand on a neighbouring atom may lie lower. With 2 H, 1 H lies under the surface, and no way there was calculated. So that state's energy isn't that of binding on top. This slab ends otherwise than ZrF₄'s of the same face, with two terminal F on the site for one, so their difference isn't the element's.", "r²SCAN+rVV10": 2.16, "HSE06-D3(BJ)": 1.99, "rev-vdW-DF2": 2.09, "RPBE": 2.03, "ωB97M-V": 2.11}, {"member": "Me₂amd", "note": "[Hf with 1 Me₂amd] + H(Me₂amd) → [Hf with 2 Me₂amd] + HF. Me₂amd is N,N'-dimethylacetamidinate. This slab ends otherwise than ZrF₄'s of the same face, with two terminal F on the site for one, so their difference isn't the element's.", "r²SCAN+rVV10": -0.03, "HSE06-D3(BJ)": -0.07, "rev-vdW-DF2": 0.08, "RPBE": 1.21, "ωB97M-V": -0.11}, {"member": "NMe₂", "note": "[Hf with 1 NMe₂] + HNMe₂ → [Hf with 2 NMe₂] + HF. NMe₂ is dimethylamide. By a learned potential, the surface with 2 NMe₂ on its Hf atom and 2 F fewer is metastable by about 0.4 eV. This slab ends otherwise than ZrF₄'s of the same face, with two terminal F on the site for one, so their difference isn't the element's.", "r²SCAN+rVV10": 0.94, "HSE06-D3(BJ)": 0.86, "rev-vdW-DF2": 0.91, "RPBE": 1.31, "ωB97M-V": 0.91}, {"member": "OCH₃", "note": "[Hf with 1 OCH₃] + CH₃OH → [Hf with 2 OCH₃] + HF. This slab ends otherwise than ZrF₄'s of the same face, with two terminal F on the site for one, so their difference isn't the element's.", "r²SCAN+rVV10": 0.22, "HSE06-D3(BJ)": 0.24, "rev-vdW-DF2": 0.23, "RPBE": 0.64, "ωB97M-V": 0.22}, {"member": "acac", "note": "[Hf with 1 acac] + Hacac → [Hf with 2 acac] + HF. acac is acetylacetonate. This slab ends otherwise than ZrF₄'s of the same face, with two terminal F on the site for one, so their difference isn't the element's.", "r²SCAN+rVV10": -0.46, "HSE06-D3(BJ)": -0.5, "rev-vdW-DF2": -0.31, "RPBE": 0.52, "ωB97M-V": -0.57}, {"member": "hfac", "note": "[Hf with 1 hfac] + Hhfac → [Hf with 2 hfac] + HF. hfac is hexafluoroacetylacetonate. This slab ends otherwise than ZrF₄'s of the same face, with two terminal F on the site for one, so their difference isn't the element's.", "r²SCAN+rVV10": -0.4, "HSE06-D3(BJ)": -0.32, "rev-vdW-DF2": -0.2, "RPBE": 0.67, "ωB97M-V": -0.48}], "agreement": {"margin": 0.03, "all methods but RPBE": {"on_each_member's_sign": {"agree": 8, "disagree": 1}, "on_each_pair's_order": {"agree": 34, "disagree": 0, "too_close_to_tell": 2}}, "all methods": {"on_each_member's_sign": {"agree": 6, "disagree": 3}, "on_each_pair's_order": {"agree": 29, "disagree": 5, "too_close_to_tell": 2}}, "HSE06-D3(BJ) against r²SCAN+rVV10": {"on_each_member's_sign": {"agree": 8, "disagree": 0, "too_close_to_tell": 1}, "on_each_pair's_order": {"agree": 34, "disagree": 0, "too_close_to_tell": 2}, "mean_difference": -0.07, "mean_absolute_difference_as_percent_of_the_mean_size": 8.9, "mean_absolute_difference_in_changes_between_members_as_percent_of_their_mean_size": 7.0}, "rev-vdW-DF2 against r²SCAN+rVV10": {"on_each_member's_sign": {"agree": 8, "disagree": 0, "too_close_to_tell": 1}, "on_each_pair's_order": {"agree": 34, "disagree": 0, "too_close_to_tell": 2}, "mean_difference": 0.03, "mean_absolute_difference_as_percent_of_the_mean_size": 7.4, "mean_absolute_difference_in_changes_between_members_as_percent_of_their_mean_size": 8.1}, "ωB97M-V against r²SCAN+rVV10": {"on_each_member's_sign": {"agree": 8, "disagree": 0, "too_close_to_tell": 1}, "on_each_pair's_order": {"agree": 34, "disagree": 0, "too_close_to_tell": 2}, "mean_difference": -0.0578, "mean_absolute_difference_as_percent_of_the_mean_size": 5.5, "mean_absolute_difference_in_changes_between_members_as_percent_of_their_mean_size": 3.3}, "RPBE against r²SCAN+rVV10": {"on_each_member's_sign": {"agree": 6, "disagree": 2, "too_close_to_tell": 1}, "on_each_pair's_order": {"agree": 29, "disagree": 5, "too_close_to_tell": 2}, "mean_difference": 0.471, "mean_absolute_difference_as_percent_of_the_mean_size": 48.2, "mean_absolute_difference_in_changes_between_members_as_percent_of_their_mean_size": 42.0}}}, {"quantity": "the energy for the atom to leave with its ligands, in eV", "methods_and_checks": ["A model of a step in thermal atomic layer etching. Materials and reagents are varied systematically, so this pair needn't be a known or workable etch. Each value is the energy of its equation's right side less the left, so a large positive one is a very unfavourable step. What isn't in square brackets is a gas. Each gas is the one written molecule, though some would condense or form dimers, as those of Al and Ga do strongly. Plane-wave PAW DFT, with no zero-point terms. Learned potentials proposed the structures, r²SCAN+rVV10 converged them, and any other method is a single point on those. RPBE has no dispersion term, so can put a state that dispersion binds, as it does a large adsorbed molecule, far too high. This sort missed our check against the temperatures at which chlorosilanes and TiCl₄ begin to etch fluoride powders, which tests only an order. Over 17 cases, the energy of an atom's whole removal from one flat face in r²SCAN+rVV10 put 28 of 38 like pairs (74%) in the measured order, where the mark was 75% and chance gives 50%. Those cases rest on seven slabs, and no other ligand or sort of surface was tested. With two or more ligands on the atom, one search alone can miss a far lower form. "], "members": [{"member": "CH₃", "note": "[Hf with 2 CH₃] → [vacancy] + HfF₂(CH₃)₂. With 2 CH₃, a form with a ligand on a neighbouring atom may lie lower. This slab ends otherwise than ZrF₄'s of the same face, with two terminal F on the site for one, so their difference isn't the element's.", "r²SCAN+rVV10": 2.75, "HSE06-D3(BJ)": 2.64, "rev-vdW-DF2": 2.13, "RPBE": 0.84, "ωB97M-V": 2.79}, {"member": "Cl", "note": "[Hf with 2 Cl] → [vacancy] + HfF₂Cl₂. This slab ends otherwise than ZrF₄'s of the same face, with two terminal F on the site for one, so their difference isn't the element's.", "r²SCAN+rVV10": 2.89, "HSE06-D3(BJ)": 2.8, "rev-vdW-DF2": 2.3, "RPBE": 0.96, "ωB97M-V": 2.9}, {"member": "C₂H₅", "note": "[Hf with 2 C₂H₅] → [vacancy] + HfF₂(C₂H₅)₂. With 2 C₂H₅, a form with a ligand on a neighbouring atom may lie lower. This slab ends otherwise than ZrF₄'s of the same face, with two terminal F on the site for one, so their difference isn't the element's.", "r²SCAN+rVV10": 3.0, "HSE06-D3(BJ)": 2.87, "rev-vdW-DF2": 2.32, "RPBE": 0.59, "ωB97M-V": 3.04}, {"member": "H", "note": "[Hf with 2 H] → [vacancy] + HfH₂F₂. With 2 H, a form with a ligand on a neighbouring atom may lie lower. With 2 H, 1 H lies under the surface, and no way there was calculated. So that state's energy isn't that of binding on top. This slab ends otherwise than ZrF₄'s of the same face, with two terminal F on the site for one, so their difference isn't the element's.", "r²SCAN+rVV10": 3.18, "HSE06-D3(BJ)": 3.07, "rev-vdW-DF2": 2.7, "RPBE": 1.61, "ωB97M-V": 3.0}, {"member": "Me₂amd", "note": "[Hf with 2 Me₂amd] → [vacancy] + HfF₂(Me₂amd)₂. This slab ends otherwise than ZrF₄'s of the same face, with two terminal F on the site for one, so their difference isn't the element's.", "r²SCAN+rVV10": 4.21, "HSE06-D3(BJ)": 4.03, "rev-vdW-DF2": 3.43, "RPBE": 0.83, "ωB97M-V": 4.22}, {"member": "NMe₂", "note": "[Hf with 2 NMe₂] → [vacancy] + HfF₂(NMe₂)₂. By a learned potential, the surface with 2 NMe₂ on its Hf atom and 2 F fewer is metastable by about 0.4 eV. This slab ends otherwise than ZrF₄'s of the same face, with two terminal F on the site for one, so their difference isn't the element's.", "r²SCAN+rVV10": 3.54, "HSE06-D3(BJ)": 3.4, "rev-vdW-DF2": 2.87, "RPBE": 1.08, "ωB97M-V": 3.55}, {"member": "OCH₃", "note": "[Hf with 2 OCH₃] → [vacancy] + HfF₂(OCH₃)₂. This slab ends otherwise than ZrF₄'s of the same face, with two terminal F on the site for one, so their difference isn't the element's.", "r²SCAN+rVV10": 3.48, "HSE06-D3(BJ)": 3.28, "rev-vdW-DF2": 2.84, "RPBE": 1.18, "ωB97M-V": 3.44}, {"member": "acac", "note": "[Hf with 2 acac] → [vacancy] + HfF₂(acac)₂. This slab ends otherwise than ZrF₄'s of the same face, with two terminal F on the site for one, so their difference isn't the element's.", "r²SCAN+rVV10": 3.72, "HSE06-D3(BJ)": 3.6, "rev-vdW-DF2": 2.98, "RPBE": 0.69, "ωB97M-V": 3.72}, {"member": "hfac", "note": "[Hf with 2 hfac] → [vacancy] + HfF₂(hfac)₂. This slab ends otherwise than ZrF₄'s of the same face, with two terminal F on the site for one, so their difference isn't the element's.", "r²SCAN+rVV10": 3.45, "HSE06-D3(BJ)": 3.14, "rev-vdW-DF2": 2.57, "RPBE": 0.17, "ωB97M-V": 3.43}], "agreement": {"margin": 0.03, "all methods but RPBE": {"on_each_member's_sign": {"agree": 9, "disagree": 0}, "on_each_pair's_order": {"agree": 31, "disagree": 2, "too_close_to_tell": 3}}, "all methods": {"on_each_member's_sign": {"agree": 9, "disagree": 0}, "on_each_pair's_order": {"agree": 15, "disagree": 19, "too_close_to_tell": 2}}, "HSE06-D3(BJ) against r²SCAN+rVV10": {"on_each_member's_sign": {"agree": 9, "disagree": 0}, "on_each_pair's_order": {"agree": 35, "disagree": 0, "too_close_to_tell": 1}, "mean_difference": -0.154, "mean_absolute_difference_as_percent_of_the_mean_size": 4.6, "mean_absolute_difference_in_changes_between_members_as_percent_of_their_mean_size": 13.5}, "rev-vdW-DF2 against r²SCAN+rVV10": {"on_each_member's_sign": {"agree": 9, "disagree": 0}, "on_each_pair's_order": {"agree": 32, "disagree": 1, "too_close_to_tell": 3}, "mean_difference": -0.676, "mean_absolute_difference_as_percent_of_the_mean_size": 20.1, "mean_absolute_difference_in_changes_between_members_as_percent_of_their_mean_size": 25.2}, "ωB97M-V against r²SCAN+rVV10": {"on_each_member's_sign": {"agree": 9, "disagree": 0}, "on_each_pair's_order": {"agree": 34, "disagree": 1, "too_close_to_tell": 1}, "mean_difference": -0.0144, "mean_absolute_difference_as_percent_of_the_mean_size": 1.2, "mean_absolute_difference_in_changes_between_members_as_percent_of_their_mean_size": 12.3}, "RPBE against r²SCAN+rVV10": {"on_each_member's_sign": {"agree": 9, "disagree": 0}, "on_each_pair's_order": {"agree": 16, "disagree": 18, "too_close_to_tell": 2}, "mean_difference": -2.47, "mean_absolute_difference_as_percent_of_the_mean_size": 73.7, "mean_absolute_difference_in_changes_between_members_as_percent_of_their_mean_size": 141.2}}}, {"quantity": "the energy of the whole removal from this site, in eV", "methods_and_checks": ["A model of a step in thermal atomic layer etching. Materials and reagents are varied systematically, so this pair needn't be a known or workable etch. Each value is the energy of its equation's right side less the left, so a large positive one is a very unfavourable step. What isn't in square brackets is a gas. Each gas is the one written molecule, though some would condense or form dimers, as those of Al and Ga do strongly. Plane-wave PAW DFT, with no zero-point terms. Learned potentials proposed the structures, r²SCAN+rVV10 converged them, and any other method is a single point on those. RPBE has no dispersion term, so can put a state that dispersion binds, as it does a large adsorbed molecule, far too high. This sort missed our check against the temperatures at which chlorosilanes and TiCl₄ begin to etch fluoride powders, which tests only an order. Over 17 cases, the energy of an atom's whole removal from one flat face in r²SCAN+rVV10 put 28 of 38 like pairs (74%) in the measured order, where the mark was 75% and chance gives 50%. Those cases rest on seven slabs, and no other ligand or sort of surface was tested. With two or more ligands on the atom, one search alone can miss a far lower form. "], "members": [{"member": "CH₃", "note": "[surface] + 2 CH₄ → [vacancy] + HfF₂(CH₃)₂ + 2 HF. This slab ends otherwise than ZrF₄'s of the same face, with two terminal F on the site for one, so their difference isn't the element's.", "r²SCAN+rVV10": 7.66, "HSE06-D3(BJ)": 7.24, "rev-vdW-DF2": 6.92, "RPBE": 5.71, "ωB97M-V": 7.51}, {"member": "Cl", "note": "[surface] + 2 HCl → [vacancy] + HfF₂Cl₂ + 2 HF. This slab ends otherwise than ZrF₄'s of the same face, with two terminal F on the site for one, so their difference isn't the element's.", "r²SCAN+rVV10": 3.33, "HSE06-D3(BJ)": 3.04, "rev-vdW-DF2": 2.77, "RPBE": 1.59, "ωB97M-V": 3.31}, {"member": "C₂H₅", "note": "[surface] + 2 C₂H₆ → [vacancy] + HfF₂(C₂H₅)₂ + 2 HF. This slab ends otherwise than ZrF₄'s of the same face, with two terminal F on the site for one, so their difference isn't the element's.", "r²SCAN+rVV10": 7.81, "HSE06-D3(BJ)": 7.42, "rev-vdW-DF2": 7.06, "RPBE": 5.99, "ωB97M-V": 7.69}, {"member": "H", "note": "[surface] + 2 H₂ → [vacancy] + HfH₂F₂ + 2 HF. This slab ends otherwise than ZrF₄'s of the same face, with two terminal F on the site for one, so their difference isn't the element's.", "r²SCAN+rVV10": 7.47, "HSE06-D3(BJ)": 6.9, "rev-vdW-DF2": 6.73, "RPBE": 5.33, "ωB97M-V": 7.14}, {"member": "Me₂amd", "note": "[surface] + 2 H(Me₂amd) → [vacancy] + HfF₂(Me₂amd)₂ + 2 HF. This slab ends otherwise than ZrF₄'s of the same face, with two terminal F on the site for one, so their difference isn't the element's.", "r²SCAN+rVV10": 3.6, "HSE06-D3(BJ)": 3.32, "rev-vdW-DF2": 3.06, "RPBE": 2.38, "ωB97M-V": 3.47}, {"member": "NMe₂", "note": "[surface] + 2 HNMe₂ → [vacancy] + HfF₂(NMe₂)₂ + 2 HF. This slab ends otherwise than ZrF₄'s of the same face, with two terminal F on the site for one, so their difference isn't the element's.", "r²SCAN+rVV10": 5.22, "HSE06-D3(BJ)": 4.93, "rev-vdW-DF2": 4.51, "RPBE": 3.6, "ωB97M-V": 5.2}, {"member": "OCH₃", "note": "[surface] + 2 CH₃OH → [vacancy] + HfF₂(OCH₃)₂ + 2 HF. This slab ends otherwise than ZrF₄'s of the same face, with two terminal F on the site for one, so their difference isn't the element's.", "r²SCAN+rVV10": 3.77, "HSE06-D3(BJ)": 3.51, "rev-vdW-DF2": 3.1, "RPBE": 2.07, "ωB97M-V": 3.7}, {"member": "acac", "note": "[surface] + 2 Hacac → [vacancy] + HfF₂(acac)₂ + 2 HF. This slab ends otherwise than ZrF₄'s of the same face, with two terminal F on the site for one, so their difference isn't the element's.", "r²SCAN+rVV10": 2.38, "HSE06-D3(BJ)": 2.24, "rev-vdW-DF2": 2.0, "RPBE": 1.34, "ωB97M-V": 2.19}, {"member": "hfac", "note": "[surface] + 2 Hhfac → [vacancy] + HfF₂(hfac)₂ + 2 HF. This slab ends otherwise than ZrF₄'s of the same face, with two terminal F on the site for one, so their difference isn't the element's.", "r²SCAN+rVV10": 2.43, "HSE06-D3(BJ)": 2.35, "rev-vdW-DF2": 2.05, "RPBE": 1.49, "ωB97M-V": 2.32}], "agreement": {"margin": 0.03, "all methods but RPBE": {"on_each_member's_sign": {"agree": 9, "disagree": 0}, "on_each_pair's_order": {"agree": 36, "disagree": 0}}, "all methods": {"on_each_member's_sign": {"agree": 9, "disagree": 0}, "on_each_pair's_order": {"agree": 35, "disagree": 1}}, "HSE06-D3(BJ) against r²SCAN+rVV10": {"on_each_member's_sign": {"agree": 9, "disagree": 0}, "on_each_pair's_order": {"agree": 36, "disagree": 0}, "mean_difference": -0.302, "mean_absolute_difference_as_percent_of_the_mean_size": 6.2, "mean_absolute_difference_in_changes_between_members_as_percent_of_their_mean_size": 6.5}, "rev-vdW-DF2 against r²SCAN+rVV10": {"on_each_member's_sign": {"agree": 9, "disagree": 0}, "on_each_pair's_order": {"agree": 36, "disagree": 0}, "mean_difference": -0.608, "mean_absolute_difference_as_percent_of_the_mean_size": 12.5, "mean_absolute_difference_in_changes_between_members_as_percent_of_their_mean_size": 6.6}, "ωB97M-V against r²SCAN+rVV10": {"on_each_member's_sign": {"agree": 9, "disagree": 0}, "on_each_pair's_order": {"agree": 36, "disagree": 0}, "mean_difference": -0.127, "mean_absolute_difference_as_percent_of_the_mean_size": 2.6, "mean_absolute_difference_in_changes_between_members_as_percent_of_their_mean_size": 4.1}, "RPBE against r²SCAN+rVV10": {"on_each_member's_sign": {"agree": 9, "disagree": 0}, "on_each_pair's_order": {"agree": 35, "disagree": 1}, "mean_difference": -1.57, "mean_absolute_difference_as_percent_of_the_mean_size": 32.4, "mean_absolute_difference_in_changes_between_members_as_percent_of_their_mean_size": 18.7}}}, {"quantity": "the energy of the whole removal from the bulk crystal, in eV", "methods_and_checks": ["A model of a step in thermal atomic layer etching. Materials and reagents are varied systematically, so this pair needn't be a known or workable etch. Each value is the energy of its equation's right side less the left, so a large positive one is a very unfavourable step. What isn't in square brackets is a gas. Each gas is the one written molecule, though some would condense or form dimers, as those of Al and Ga do strongly. Plane-wave PAW DFT, with no zero-point terms. Learned potentials proposed the structures, r²SCAN+rVV10 converged them, and any other method is a single point on those. RPBE has no dispersion term, so can put a state that dispersion binds, as it does a large adsorbed molecule, far too high. This sort missed our check against the temperatures at which chlorosilanes and TiCl₄ begin to etch fluoride powders, which tests only an order. Over 17 cases, the energy of an atom's whole removal from one flat face in r²SCAN+rVV10 put 28 of 38 like pairs (74%) in the measured order, where the mark was 75% and chance gives 50%. Those cases rest on seven slabs, and no other ligand or sort of surface was tested. With two or more ligands on the atom, one search alone can miss a far lower form. "], "members": [{"member": "CH₃", "note": "[Hf's share of the crystal] + 2 CH₄ → HfF₂(CH₃)₂ + 2 HF.", "r²SCAN+rVV10": 7.43, "HSE06-D3(BJ)": 6.83, "rev-vdW-DF2": 6.55, "RPBE": 5.03, "ωB97M-V": 7.33}, {"member": "Cl", "note": "[Hf's share of the crystal] + 2 HCl → HfF₂Cl₂ + 2 HF.", "r²SCAN+rVV10": 3.09, "HSE06-D3(BJ)": 2.63, "rev-vdW-DF2": 2.39, "RPBE": 0.91, "ωB97M-V": 3.14}, {"member": "C₂H₅", "note": "[Hf's share of the crystal] + 2 C₂H₆ → HfF₂(C₂H₅)₂ + 2 HF.", "r²SCAN+rVV10": 7.58, "HSE06-D3(BJ)": 7.0, "rev-vdW-DF2": 6.69, "RPBE": 5.31, "ωB97M-V": 7.52}, {"member": "H", "note": "[Hf's share of the crystal] + 2 H₂ → HfH₂F₂ + 2 HF.", "r²SCAN+rVV10": 7.23, "HSE06-D3(BJ)": 6.48, "rev-vdW-DF2": 6.35, "RPBE": 4.65, "ωB97M-V": 6.97}, {"member": "Me₂amd", "note": "[Hf's share of the crystal] + 2 H(Me₂amd) → HfF₂(Me₂amd)₂ + 2 HF.", "r²SCAN+rVV10": 3.37, "HSE06-D3(BJ)": 2.91, "rev-vdW-DF2": 2.69, "RPBE": 1.71, "ωB97M-V": 3.3}, {"member": "NMe₂", "note": "[Hf's share of the crystal] + 2 HNMe₂ → HfF₂(NMe₂)₂ + 2 HF.", "r²SCAN+rVV10": 4.98, "HSE06-D3(BJ)": 4.52, "rev-vdW-DF2": 4.14, "RPBE": 2.92, "ωB97M-V": 5.02}, {"member": "OCH₃", "note": "[Hf's share of the crystal] + 2 CH₃OH → HfF₂(OCH₃)₂ + 2 HF.", "r²SCAN+rVV10": 3.53, "HSE06-D3(BJ)": 3.1, "rev-vdW-DF2": 2.73, "RPBE": 1.4, "ωB97M-V": 3.52}, {"member": "acac", "note": "[Hf's share of the crystal] + 2 Hacac → HfF₂(acac)₂ + 2 HF.", "r²SCAN+rVV10": 2.15, "HSE06-D3(BJ)": 1.83, "rev-vdW-DF2": 1.63, "RPBE": 0.67, "ωB97M-V": 2.01}, {"member": "hfac", "note": "[Hf's share of the crystal] + 2 Hhfac → HfF₂(hfac)₂ + 2 HF.", "r²SCAN+rVV10": 2.2, "HSE06-D3(BJ)": 1.94, "rev-vdW-DF2": 1.68, "RPBE": 0.81, "ωB97M-V": 2.14}], "agreement": {"margin": 0.03, "all methods but RPBE": {"on_each_member's_sign": {"agree": 9, "disagree": 0}, "on_each_pair's_order": {"agree": 36, "disagree": 0}}, "all methods": {"on_each_member's_sign": {"agree": 9, "disagree": 0}, "on_each_pair's_order": {"agree": 35, "disagree": 1}}, "HSE06-D3(BJ) against r²SCAN+rVV10": {"on_each_member's_sign": {"agree": 9, "disagree": 0}, "on_each_pair's_order": {"agree": 36, "disagree": 0}, "mean_difference": -0.48, "mean_absolute_difference_as_percent_of_the_mean_size": 10.4, "mean_absolute_difference_in_changes_between_members_as_percent_of_their_mean_size": 6.6}, "rev-vdW-DF2 against r²SCAN+rVV10": {"on_each_member's_sign": {"agree": 9, "disagree": 0}, "on_each_pair's_order": {"agree": 36, "disagree": 0}, "mean_difference": -0.746, "mean_absolute_difference_as_percent_of_the_mean_size": 16.1, "mean_absolute_difference_in_changes_between_members_as_percent_of_their_mean_size": 6.6}, "ωB97M-V against r²SCAN+rVV10": {"on_each_member's_sign": {"agree": 9, "disagree": 0}, "on_each_pair's_order": {"agree": 36, "disagree": 0}, "mean_difference": -0.0678, "mean_absolute_difference_as_percent_of_the_mean_size": 1.9, "mean_absolute_difference_in_changes_between_members_as_percent_of_their_mean_size": 4.2}, "RPBE against r²SCAN+rVV10": {"on_each_member's_sign": {"agree": 9, "disagree": 0}, "on_each_pair's_order": {"agree": 35, "disagree": 1}, "mean_difference": -2.02, "mean_absolute_difference_as_percent_of_the_mean_size": 43.7, "mean_absolute_difference_in_changes_between_members_as_percent_of_their_mean_size": 18.7}}}]}